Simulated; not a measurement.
{"formula": "La2Pt4GeP3", "space_group": "P-4m2", "property": "plasma frequency and Fermi velocity", "method": {"name": "r²SCAN", "program": "The DFT code and BoltzTraP2 26.3.1", "known_error": "In our tests on 28 metals, its plasma frequencies missed the measured ones by 13% in the median and were mostly too high, most of all in the magnets Fe and FeSn, at 1.7 and 2.6 times the measured."}, "notes": ["BoltzTraP2 interpolated the bands from 720 irreducible k-points. The sums over the Fermi surface are at 300 K, without spin–orbit coupling. The plasma frequency is Drude's, unscreened. All electrons are taken to have one mean free path λ, which isn't calculated. Correlations that make electrons heavier are left out."], "structure": {"cell": {"a": 4.332, "c": 9.774}, "sites": [["La", "2g", 0, 0.5, 0.2485], ["Pt", "1a", 0, 0, 0], ["Pt", "1b", 0.5, 0.5, 0], ["Pt", "2g", 0, 0.5, 0.6241], ["Ge", "1c", 0.5, 0.5, 0.5], ["P", "1d", 0, 0, 0.5], ["P", "2g", 0, 0.5, 0.8695]], "relaxed_in": "r²SCAN", "starting_structure": "a calculated one from the Alexandria database"}, "values": {"plasma_frequency_eV": 3.94, "rms_fermi_velocity_1e5_m_per_s": 5.48, "resistivity_times_mean_free_path_1e-16_ohm_m2": 18.4, "lowest_plasma_frequency_eV": 2.86, "highest_plasma_frequency_eV": 4.38, "resistivity_times_mean_free_path_along_best_axis_1e-16_ohm_m2": 15.0, "resistivity_times_mean_free_path_along_worst_axis_1e-16_ohm_m2": 33.2}, "ground_state": {"method": "r²SCAN", "program": "dft", "energy_above_hull_meV_per_atom": 93, "magnetic_order": "none"}, "notes_on_the_results": {"notes": ["The plasma frequency is 4.38 eV in the ab plane and 2.86 along c, with a root mean square of 3.94. On their own k-mesh, these sums have 0.36 states per eV and atom at the Fermi level.", "The resistivity times λ is 15.0 × 10⁻¹⁶ Ω m² in the ab plane and 33.2 along c, with a harmonic mean of 18.4."]}, "run_times": {"this_property": ["r²SCAN single point with band energies (10 atoms, 256 k-points, bands at 50 k-points): 29 s on 4 vCPUs (AMD EPYC).", "r²SCAN single point with band energies, 6 runs (10 atoms, 256 k-points): from 14 s (bands at 288 k-points) to 37 s (bands at 320 k-points) on 16 vCPUs, summing to 2.5 min.", "BoltzTraP2, band interpolation and Boltzmann transport, 4 runs (10 atoms, 5 bands): from 4 s (50 irreducible k-points) to 10 s (288 irreducible k-points) on 4 vCPUs (AMD EPYC), summing to 27 s.", "Together these used 43 vCPU-minutes."]}}